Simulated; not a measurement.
{"formula": "ZrTaGe2Sb2", "space_group": "P4mm", "property": "orbital make-up of the electronic states", "method": {"name": "r²SCAN, with Löwdin's projections of the states", "program": "our DFT code", "known_error": "In our tests on 61 crystals, our DFT code and VASP agreed within 0.05 eV on a centre and 1 point on a share nine times in ten, but another choice of orbitals often changes a share by 10 to 60% of itself, and typically moves a centre by 0.1 eV, or by 0.3 for an early metal's d and 0.7 for a metal's p."}, "notes": ["Our DFT code projects the states on free atoms' orbitals, made orthogonal by Löwdin's method, and our own script averages over energy, so counts and shares are approximate.", "A shell's centre is the mean energy of the middle 80% of its filled states, over all its element's atoms, and its marks are the means around their 10% and 90% points. Its count includes its share of the bonds, so a formally empty shell has one too.", "Energies are from the Fermi level, and states are counted down to −17 eV. A shell may have gaps between its marks, so its centre is a mean and needn't be a level. Weight in a distant band can pull a mark far out, and the centre too.", "Densities of states are of both spins, and are converged to about 5%, except beside narrow peaks and in dips. Those at the Fermi level are averaged over about 0.1 eV, so beside a steep edge they take in its tail.", "The rest of the states lies in shells that aren't named, such as most elements' outer s, or in no orbital, as between the atoms. Most metals' empty p shells aren't projected on, so their neighbours' counts and shares take in part of that weight.", "These states are calculated without spin–orbit coupling, which would split Sb 5p and Ta 5d."], "structure": {"cell": {"a": 3.773, "c": 8.454}, "sites": [["Zr", "1a", 0, 0, 0], ["Ta", "1b", 0.5, 0.5, 0.4945], ["Ge", "2c", 0.5, 0, 0.2556], ["Sb", "1a", 0, 0, 0.6313], ["Sb", "1b", 0.5, 0.5, 0.8529]], "relaxed_in": "r²SCAN", "starting_structure": "a calculated one from the Open Quantum Materials Database"}, "values": {"filled_shells": {"Zr 4d": {"electrons_per_atom": 3.3, "centre_eV": -2.24, "lower_mark_eV": -7.1, "upper_mark_eV": -0.6}, "Ta 5d": {"electrons_per_atom": 4.2, "centre_eV": -2.62, "lower_mark_eV": -7.3, "upper_mark_eV": -0.8}, "Ge 4s": {"electrons_per_atom": 1.3, "centre_eV": -8.9, "lower_mark_eV": -11.9, "upper_mark_eV": -4.1}, "Ge 4p": {"electrons_per_atom": 2.7, "centre_eV": -3.69, "lower_mark_eV": null, "upper_mark_eV": -1.4}, "Sb 5s": {"electrons_per_atom": 1.6, "centre_eV": -9.63, "lower_mark_eV": -11.7, "upper_mark_eV": -5.7}, "Sb 5p": {"electrons_per_atom": 3.4, "centre_eV": -3.27, "lower_mark_eV": -6.7, "upper_mark_eV": -1.2}}, "states_at_the_fermi_level_per_eV_per_atom": 0.27, "mean_states_per_eV_per_atom_in_ranges_from_the_fermi_level": {"−1.5 to 0 eV": 0.45, "−0.3 to 0 eV": 0.3, "0 to 0.3 eV": 0.24, "0 to 1.5 eV": 0.3}, "shares_at_the_fermi_level_percent": {"Zr 4d": 32, "Ta 5d": 29, "Sb 5p": 18, "Ge 4p": 13, "Ge 4s": 2, "Sb 5s": 1, "the rest": 6}, "states_at_the_fermi_level_per_eV_per_atom_of_its_element": {"Zr 4d": 0.52, "Ta 5d": 0.47, "Ge 4s": 0.013, "Ge 4p": 0.1, "Sb 5s": 0.012, "Sb 5p": 0.15}}, "ground_state": {"method": "r²SCAN", "program": "our DFT code", "energy_above_hull_meV_per_atom": 15, "magnetic_order": "none"}, "notes_on_the_results": {"notes": ["Part of Ge 4p lies far down, among the s bands, which pull its lower mark down to −9.1 eV, so that isn't given as a value.", "Within 1.5 eV of the Fermi level the density of states, per eV and atom and averaged over about 0.1 eV, is highest (0.92) at the lower end of that range. Within 1.5 eV of the Fermi level it is lowest (0.22) at +0.60 eV."]}, "run_times": {"this_property": ["Our DFT code, r²SCAN single point with density of states (6 atoms, 500 k-points, 2,312-point k-mesh for the density of states): 57 s on 4 vCPUs (AMD EPYC)."]}}